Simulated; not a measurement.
{"formula": "C17H15NO4S", "space_group": "P-1", "property": "orbital make-up of the electronic states", "method": {"name": "r²SCAN+rVV10, with Löwdin's projections of the states", "program": "our DFT code", "known_error": "In our tests on 61 crystals, our DFT code and VASP agreed within 0.05 eV on a centre and 1 point on a share nine times in ten, but another choice of orbitals often changes a share by 10 to 60% of itself, and typically moves a centre by 0.1 eV, or by 0.3 for an early metal's d and 0.7 for a metal's p."}, "notes": ["Our DFT code projects the states on free atoms' orbitals, made orthogonal by Löwdin's method, and our own script averages over energy, so counts and shares are approximate.", "A shell's centre is the mean energy of the middle 80% of its filled states, over all its element's atoms, and its marks are the means around their 10% and 90% points. Its count includes its share of the bonds, so a formally empty shell has one too.", "Energies are from the valence-band top, and states are counted down to −12 eV. A shell may have gaps between its marks, so its centre is a mean and needn't be a level. Weight in a distant band can pull a mark far out, and the centre too.", "The shares of the highest filled and the lowest empty state are means over any states that are degenerate with them. Those within 0.3 eV can differ, since a flatter band nearby can outweigh that state.", "The rest of the states lies in shells that aren't named, such as most elements' outer s, or in no orbital, as between the atoms.", "The remaining notes are on the crystal's structure and ground state.", "In a crystal of molecules, the gap in r²SCAN+rVV10 was typically 35 to 45% narrower than by G₀W₀ in our tests."], "caution": "Some of these results are doubtful; see the notes after them.", "values": {"filled_shells": {"C 2p": {"electrons_per_atom": 2.8, "centre_eV": -4.54, "lower_mark_eV": -9.2, "upper_mark_eV": -0.9}, "H 1s": {"electrons_per_atom": 0.7, "centre_eV": -5.13, "lower_mark_eV": -9.5, "upper_mark_eV": -2.4}, "O 2p": {"electrons_per_atom": 4.6, "centre_eV": -3.97, "lower_mark_eV": -7.8, "upper_mark_eV": -0.9}, "N 2p": {"electrons_per_atom": 3.7, "centre_eV": -3.85, "lower_mark_eV": -10.3, "upper_mark_eV": -1.2}, "S 3p": {"electrons_per_atom": 1.4, "centre_eV": -7.65, "lower_mark_eV": -11.5, "upper_mark_eV": -3.8}}, "shares_within_0.3_eV_of_the_valence_band_top_percent": {"O 2p": 60, "C 2p": 35, "H 1s": 2, "the rest": 4}, "shares_within_0.3_eV_of_the_conduction_band_bottom_percent": {"C 2p": 69, "N 2p": 17, "O 2p": 5, "H 1s": 3, "S 3p": 2, "the rest": 4}, "shares_of_the_highest_filled_state_percent": {"O 2p": 69, "C 2p": 25, "H 1s": 2, "the rest": 4}, "shares_of_the_lowest_empty_state_percent": {"C 2p": 71, "N 2p": 15, "O 2p": 6, "H 1s": 3, "S 3p": 2, "the rest": 4}}, "structure": {"cell": {"a": 5.734, "b": 8.008, "c": 15.81, "alpha": 101.75, "beta": 89.88, "gamma": 99.86}, "sites": [["C", "2i", 0.0313, 0.1521, 0.4354], ["C", "2i", 0.0371, 0.2811, 0.518], ["C", "2i", 0.0395, 0.3948, 0.8993], ["C", "2i", 0.0632, 0.5339, 0.6698], ["C", "2i", 0.0987, 0.1171, 0.9248], ["C", "2i", 0.1129, 0.9577, 0.1201], ["C", "2i", 0.1513, 0.5727, 0.3587], ["C", "2i", 0.1648, 0.6988, 0.4341], ["C", "2i", 0.1736, 0.2944, 0.9346], ["C", "2i", 0.1703, 0.6825, 0.146], ["C", "2i", 0.185, 0.0567, 0.6918], ["C", "2i", 0.2066, 0.942, 0.6041], ["C", "2i", 0.2521, 0.3886, 0.5475], ["C", "2i", 0.2521, 0.8615, 0.157], ["C", "2i", 0.2657, 0.5144, 0.6227], ["C", "2i", 0.4225, 0.1469, 0.7357], ["C", "2i", 0.4636, 0.9494, 0.209], ["H", "2i", 0.0727, 0.6336, 0.7282], ["H", "2i", 0.0994, 0.5331, 0.9075], ["H", "2i", 0.0809, 0.1552, 0.6843], ["H", "2i", 0.0854, 0.9784, 0.7331], ["H", "2i", 0.2024, 0.0364, 0.9503], ["H", "2i", 0.2728, 0.6031, 0.1728], ["H", "2i", 0.308, 0.5553, 0.322], ["H", "2i", 0.2919, 0.0191, 0.5588], ["H", "2i", 0.3326, 0.7818, 0.4558], ["H", "2i", 0.3216, 0.8478, 0.6079], ["H", "2i", 0.3388, 0.3537, 0.97], ["H", "2i", 0.4061, 0.3726, 0.509], ["H", "2i", 0.4044, 0.2724, 0.7756], ["H", "2i", 0.432, 0.5996, 0.6442], ["H", "2i", 0.4468, 0.823, 0.3122], ["O", "2i", 0.174, 0.1361, 0.1334], ["O", "2i", 0.2154, 0.1243, 0.4004], ["O", "2i", 0.4579, 0.3915, 0.192], ["O", "2i", 0.4374, 0.8129, 0.9344], ["N", "2i", 0.4438, 0.8893, 0.7887], ["S", "2i", 0.4542, 0.2169, 0.1477]], "relaxed_in": "r²SCAN+rVV10", "starting_structure": "a measured one from the Crystallography Open Database"}, "ground_state": {"method": "r²SCAN+rVV10", "program": "our DFT code", "energy_above_hull_meV_per_atom": 228, "magnetic_order": "none"}, "notes_on_the_results": {"notes": ["What a shell has below the lowest energy that is counted, as in the 2s bands of N, O and F, is left out, so its count can be short. That limit may run through a band here, so the marks and centres of N 2p and S 3p may depend on it.", "The remaining notes are on the crystal's structure and ground state.", "Its volume ends 8% smaller than in the measured structure from which it began. The calculation leaves out thermal and zero-point expansion."]}, "run_times": {"this_property": ["Our DFT code, r²SCAN+rVV10 single point with density of states (76 atoms, 60 k-points, 280-point k-mesh for the density of states): 4.8 min on 16 vCPUs (Intel Xeon)."]}}